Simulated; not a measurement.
{"formula": "Ca3Pd2Ga3Ge", "space_group": "P-62m", "property": "optical response and colour of a metal", "method": {"name": "r²SCAN", "program": "dft", "known_error": "In our tests on 21 metals, its reflectance near 633 nm missed the measured one by 4 percentage points in the median, but by 19 to 28 in copper, TiN and AuAl₂, and in an earlier test by 38 in VN."}, "notes": ["The spectrum is that of independent particles, without local fields or spin–orbit coupling. The free electrons' damping isn't calculated, but taken as 0.1 eV. The transitions between bands are smeared by 0.1 eV, and their lifetimes, which would smooth peaks and dips, are left out.", "A reflectance is a flat surface's at normal incidence, and the colour is that of its mirror reflection in daylight. They and ε are means over polarisations. The film is free-standing and has that mean ε, and the sunlight is AM1.5G. The sphere is far smaller than the wavelength, and a value for a range is a mean over photon energy. The dip is the lowest clear local minimum from 390 to 750 nm, and its place is only rough.", "The lowest plasmon is taken as the first energy at which ε₁ rises through zero with an ε₂ under 2, or under 5 if that zero is sharp. The strongest peak of energy loss can lie far higher. Over 8 eV ε₁ often grazes zero, so the plasmon can be many eV wide, and another zero could have counted. Its energy hasn't been tested against measurement."], "structure": {"cell": {"a": 7.333, "c": 3.946}, "sites": [["Ca", "3f", 0.4059, 0, 0], ["Pd", "2d", "1/3", "2/3", 0.5], ["Ga", "3g", 0.7382, 0, 0.5], ["Ge", "1a", 0, 0, 0]], "relaxed_in": "r²SCAN", "starting_structure": "a calculated one from the Open Quantum Materials Database"}, "values": {"unscreened_plasma_energy_of_free_electrons_eV": 3.84, "polarisation_of_plasmon_and_onset": "none, as they are those of the mean ε", "lowest_plasmon_eV": 12.43, "interband_onset_eV": null, "reflectance_percent": {"450 nm": 60, "550 nm": 53, "633 nm": 55, "650 nm": 56}, "permittivity_at_633_nm": {"ε1": -0.35, "ε2": 17}, "dip_in_reflectance": {"wavelength_nm": 570, "reflectance_percent": 52}, "interband_ε2": {"0.5 eV": 82, "0.75 eV": 50, "1 eV": 29, "1.25 eV": 26, "1.5 eV": 24, "2 eV": 17, "3 eV": 12, "5 eV": 5.8}, "plasmonic_quality_−ε1/ε2_at_633_nm": 0.02, "colour_CIELAB": {"L*": 79, "a*": 0, "b*": -4, "C*": 4}, "sunlight_absorbed_by_an_opaque_piece_percent": 40, "daylight_through_a_10_nm_film_percent": 21, "width_of_hyperbolic_range_eV": 0.0, "absorption_of_a_small_sphere_in_water_um2_per_um3": {"400 to 700 nm": 15, "700 to 1350 nm": 5.1}, "mean_interband_ε2_from_800_to_2500_nm": 40}, "ground_state": {"method": "r²SCAN", "program": "dft", "energy_above_hull_meV_per_atom": 117, "magnetic_order": "none"}, "notes_on_the_results": {"notes": ["The free electrons' plasma energy is 3.84 eV (3.8 across c and 3.9 along c). The mean ε₁ first rises through zero at 0.42 eV, but with an ε₂ of 76 that is too damped to count as a plasmon. The lowest zero that is sharp, or has little loss, is the plasmon at 12.43 eV.", "Up to 8 eV, the mean ε₂ of the transitions between bands has local peaks of 87 at 0.6 eV and 23 at 2.3 eV. It is already over 1 at 0.3 eV, the lowest energy that is looked at, so no onset is given. A clear window, in which it stays under 1 just above the plasmon, is looked for only where the plasmon lies under 5 eV.", "At 633 nm, by axis, ε is −5.7 + 15i across c and 10 + 21i along c. Depending on the polarisation, it reflects 58% across c and 50% along c, a contrast of 8 points.", "The absorption of a small sphere of it in water has no strong, clear peak between 0.5 and 5 eV, but rises to 95 μm² per μm³ by 5 eV. The sphere's plasmon needs ε₁ near −3.5 and a small ε₂.", "From 0.88 eV to 2.19 eV, ε₁ is negative for one polarisation and positive for another, and that is the widest of several such stretches. But to count as hyperbolic it has to be larger in size than ε₂ in both, and no such range is 0.05 eV wide. Within that stretch it comes nearest at 1.08 eV, where ε is −16 + 32i across c and 9.8 + 19i along c."]}, "run_times": {"this_property": ["r²SCAN single point with independent-particle optics (9 atoms, 396 k-points, 139 bands, k·p interpolation between the k-points): 3.6 min on 4 vCPUs (Intel Xeon)."]}}